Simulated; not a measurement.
{"formula": "P2Se5", "space_group": "P2_1/c", "property": "the gap in a hybrid whose share of exact exchange follows the crystal's screening", "method": {"name": "a dielectric-dependent hybrid, starting from the crystal as relaxed in r²SCAN+rVV10", "program": "dft", "run_in": "DD-r²SCANH with spin–orbit coupling", "in_general": "DD-r²SCANH is r²SCAN with a share 1/ε∞ of exact exchange at every range. Elements beyond Ni bring spin–orbit coupling, except beside some lanthanides. Zero-point motion, narrowing wide gaps by up to 1 eV, is omitted. Allowing for both, over 39 solids (Riemelmoser et al., 2026, Nat. Commun. 17, 8323) its mean error was 0.1 eV for gaps under 4.5 eV and 0.4 above. HSE06 rivals it only below 2 eV. The DFT code gives the permittivity and the levels, and our own scripts find the band edges among them.", "caveats": ["This hybrid has no fitted number, but its authors chose r²SCAN as its base by agreement with measured band gaps, and this crystal may have been among those compared."]}, "structure": {"cell": {"a": 6.954, "b": 20.427, "c": 5.768, "beta": 113.88}, "sites": [["P", "4e", 0.2228, 0.0475, 0.2989], ["P", "4e", 0.2289, 0.1661, 0.7131], ["Se", "4e", 0.0563, 0.692, 0.1417], ["Se", "4e", 0.0667, 0.6058, 0.432], ["Se", "4e", 0.2303, 0.055, 0.693], ["Se", "4e", 0.4906, 0.6916, 0.872], ["Se", "4e", 0.4885, 0.6053, 0.157]], "relaxed_in": "r²SCAN+rVV10", "starting_structure": "a measured one from the Crystallography Open Database"}, "values": {"band_gap_by_DD-r²SCANH_in_eV": 2.19, "excess_of_the_least_direct_gap_over_the_band_gap_by_DD-r²SCANH_in_eV": 0, "electronic_permittivity_by_r²SCAN": 6.84}, "notes_on_the_results": {"notes": ["The DFT code calculated the crystal as relaxed in r²SCAN+rVV10, with no atom moved, in the dielectric-dependent hybrid DD-r²SCANH, which here is r²SCAN with 14.6% exact exchange at every range.", "That share is the inverse of the electronic permittivity, which by perturbation theory in r²SCAN is 6.84, the mean of the principal values 6.46, 6.97 and 7.09.", "Band gap in DD-r²SCANH, with spin–orbit coupling: 2.19 eV, direct, at a point near k = (0, 0, 0.45). Without the coupling the band gap is 2.20 eV. The change that the coupling makes was found on a coarser k-mesh. Here k is in the reciprocal axes of the conventional cell."]}, "run_times": {"this_calculation": ["r²SCAN DFPT permittivity and Born charges with their ground state (28 atoms, 48 k-points, further k-points of its own for the field's response): 2.8 min on 16 vCPUs (AMD EPYC).", "r²SCAN-based global hybrid single point with band energies, 2 runs (28 atoms): 4.2 min (12 k-points, bands at 11 k-points) and 6.5 min (9 k-points, bands at 12 k-points) on 32 vCPUs (AMD EPYC).", "r²SCAN+SOC single point with band energies (28 atoms, 10 k-points, with a search for the band edges over many further k-points): 80 s on 16 vCPUs (Intel Xeon).", "r²SCAN-based global hybrid+SOC single point with band energies (28 atoms, 9 k-points, bands at 5 k-points): 15 min on 32 vCPUs (AMD EPYC).", "Together these used 15 vCPU-hours."]}}